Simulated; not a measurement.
{"formula": "TlAuCl5", "space_group": "P-1", "property": "Bader charges", "method": {"name": "r²SCAN+rVV10, with Bader's analysis of the density", "program": "our DFT code", "known_error": "In our tests on over 100 crystals, our DFT code's and VASP's mean charges of an element differed by 0.01 e in the median, and by about 0.3 e at most, in perchlorates, where our DFT code's match a calculation with all the electrons."}, "notes": ["Sites are numbered by element in the order of the structure's list, and are given only where an element's atoms differ by 0.05 e or more.", "A Bader charge is not an oxidation state: in a salt it's usually smaller, and in an alloy it also counts how the atoms share the space.", "Our own script averages the atoms' charges, and gives any maximum of the density on a bond between two like atoms of a non-metal or metalloid to those atoms.", "The values leave out spin–orbit coupling.", "The remaining notes are on the crystal's structure and ground state.", "In our tests on compounds of Rh, Ir, Pd, Pt or Au with oxygen or a halogen, the gap in r²SCAN+rVV10 was typically 30 to 50% narrower than HSE06's, which may itself be too wide."], "caution": "The crystal's structure or ground state is in some doubt; see the notes after the results.", "values": {"mean_charges_e": {"Tl": 1.08, "Au": 0.87, "Cl": -0.39}, "charges_of_unlike_sites_e": {"Tl1": 1.35, "Tl2": 0.8, "Cl1": -0.37, "Cl2": -0.4, "Cl3": -0.42, "Cl4": -0.4, "Cl5": -0.36}, "mean_basin_volumes_Å3": {"Tl": 25.7, "Au": 20.3, "Cl": 29.3}}, "structure": {"cell": {"a": 7.681, "b": 7.819, "c": 7.764, "alpha": 119.01, "beta": 95.03, "gamma": 98.51}, "sites": [["Tl", "1a", 0, 0, 0], ["Tl", "1f", 0.5, 0, 0.5], ["Au", "2i", 0.157, 0.4101, 0.7518], ["Cl", "2i", 0.1609, 0.6962, 0.7352], ["Cl", "2i", 0.1655, 0.1128, 0.7429], ["Cl", "2i", 0.1456, 0.631, 0.2379], ["Cl", "2i", 0.2664, 0.1502, 0.2424], ["Cl", "2i", 0.4577, 0.4568, 0.7457]], "relaxed_in": "r²SCAN+rVV10", "starting_structure": "a calculated one from the Alexandria database"}, "ground_state": {"method": "r²SCAN+rVV10", "program": "our DFT code", "energy_above_hull_meV_per_atom": 41, "magnetic_order": "none"}, "notes_on_the_results": {"notes": ["The basins leave out 3% of the cell, where the density is under 0.001 electrons per bohr³.", "The remaining notes are on the crystal's structure and ground state.", "The crystal's relaxation moved far from the starting structure."]}, "run_times": {"this_property": ["Our DFT code, r²SCAN+rVV10 single point with Bader charges (14 atoms, 120 k-points): 21 s on 16 vCPUs (Intel Xeon)."]}}